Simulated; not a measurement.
{"formula": "Sn2SiS4", "space_group": "P2_1/c", "property": "electric field gradients and quadrupole couplings", "method": {"name": "r²SCAN+rVV10", "program": "dft", "known_error": "In our tests on 74 crystals, 83 quadrupole couplings of various elements lay typically 10% from the measured ones, and within 25% four times in five, though small ones can be far off."}, "notes": ["The gradients are for atoms at rest. Vzz is the tensor's principal value of largest size. A coupling is the size of eQVzz/h, for the isotope's tabulated quadrupole moment Q (Stone, IAEA, INDC(NDS)-0833, 2021). A site's number counts its element's sites in the structure's order.", "Spin–orbit coupling is left out, which can move the gradients at and beside Sn. In our tests it moved some heavy elements' by next to nothing, and Bi's in Bi₂Se₃ by over half.", "The remaining notes are on the crystal's structure and ground state.", "The gap in r²SCAN+rVV10 is typically 20 to 30% too narrow, by our tests."], "caution": "Some of these results are doubtful; see the notes after them.", "values": {"sites": {"Sn1": {"Vzz_1e21_V_per_m2": -12.3, "asymmetry": 0.75}, "Sn2": {"Vzz_1e21_V_per_m2": -13.8, "asymmetry": 0.56}, "Si": {"Vzz_1e21_V_per_m2": -1.51, "asymmetry": 0.23}, "S1": {"Vzz_1e21_V_per_m2": -8.35, "asymmetry": 0.69, "Vzz_axis": "at 89° to its shortest bond (to Si)", "isotope": "33S", "quadrupole_coupling_size_MHz": 14.0, "highest_NQR_line_MHz": 7.54}, "S2": {"Vzz_1e21_V_per_m2": 5.54, "asymmetry": 0.61, "Vzz_axis": "at 13° to its shortest bond (to Si)", "isotope": "33S", "quadrupole_coupling_size_MHz": 9.29, "highest_NQR_line_MHz": 4.92}, "S3": {"Vzz_1e21_V_per_m2": 6.99, "asymmetry": 0.35, "Vzz_axis": "towards a neighbouring Si", "isotope": "33S", "quadrupole_coupling_size_MHz": 11.7, "highest_NQR_line_MHz": 5.99}, "S4": {"Vzz_1e21_V_per_m2": -8.0, "asymmetry": 0.92, "Vzz_axis": "at 89° to its shortest bond (to Si)", "isotope": "33S", "quadrupole_coupling_size_MHz": 13.4, "highest_NQR_line_MHz": 7.59}}}, "structure": {"cell": {"a": 8.238, "b": 8.309, "c": 11.225, "beta": 117.19}, "sites": [["Sn", "4e", 0.0059, 0.2409, 0.3932], ["Sn", "4e", 0.4503, 0.1519, 0.6955], ["Si", "4e", 0.2946, 0.7152, 0.48], ["S", "4e", 0.0652, 0.6313, 0.9139], ["S", "4e", 0.2469, 0.5364, 0.599], ["S", "4e", 0.3037, 0.6199, 0.3058], ["S", "4e", 0.4516, 0.1792, 0.3961]], "relaxed_in": "r²SCAN+rVV10", "starting_structure": "a calculated one from the Materials Project"}, "ground_state": {"method": "r²SCAN+rVV10", "program": "dft", "energy_above_hull_meV_per_atom": 6, "magnetic_order": "none"}, "notes_on_the_results": {"notes": ["By Löwdin's projections, S1's p orbital along the axis of Vzz holds 1.74 electrons, and the two across it 1.46 each on average; S3's p orbital along the axis of Vzz holds 1.38 electrons, and the two across it 1.61 each on average; S4's p orbital along the axis of Vzz holds 1.71 electrons, and the two across it 1.46 each on average. These counts move charge from anions to cations, so they compare only between sites with like neighbours, and to about 0.03 electron. In our tests such counts followed large changes of a gradient, but not always those of about 10%.", "Where the asymmetry is near 1, Vzz's sign and axis say little."]}, "run_times": {"this_property": ["r²SCAN+rVV10 single point with electric field gradients (28 atoms, 60 k-points): 16 s on 16 vCPUs (AMD EPYC).", "r²SCAN+rVV10 single point (28 atoms, 60 k-points): 26 s on 16 vCPUs (AMD EPYC).", "Together these used 11 vCPU-minutes."]}}